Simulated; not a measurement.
{"material": "amorphous Mg₀.₅Si₀.₅O₁.₂₉N₀.₁₄ on monolayer WS₂", "family": "amorphous insulators on monolayer channels", "design": {"channel": "WS2", "host": "Si", "guest": "Mg", "share": 0.5, "nitrogen": 0.1}, "what": "one periodic stack of amorphous Mg₀.₅Si₀.₅O₁.₂₉N₀.₁₄ and monolayer WS₂, with two interfaces", "formula": "Mg28W12H8N8O76S24Si28", "method": "A stack is periodic, with one perfect trigonal prismatic sheet of 12 formula units between the two faces of a film of the insulator. The film was melted and quenched alone by the learned potential PET-MAD, with every mass set to 25 u, and four hydrogens on each face, which extra anions balance (two H₂O in an oxide). Restraints kept it within 21 Å, the anions apart, and each hydrogen on an anion near its face. That potential, with D3's dispersion, laid the sheet on the film and set the stack's height. Then r²SCAN+rVV10 relaxed its atoms for up to about eight steps at Γ, and r²SCAN at one other k-point lined up the sheet and the film's middle by the potentials at their atoms. The insulator's edges are medians over 6 cells of the glass alone, which PET-MAD quenched and r²SCAN relaxed. They are from PBE0 with 1/ε∞ of exact exchange, in one snapshot of PET-MAD's zero-point and 300 K vibrations. The sheet is cut from the 2H crystal, as r²SCAN+rVV10 relaxes that. Its edges are the free sheet's in HSE06, each moved as spin–orbit coupling moves r²SCAN's. The code is our DFT code, but for the crystal, the spin–orbit shifts and the glass's ε∞, which are VASP's. VASP is version 6.6.1, in our patched build r9 for the channel, and its unpatched build for the permittivity. Stacks and cells of the glass are tested by their structures, with limits of our own, and those that fail are left out of the means. A stack fails if its film flew apart in the melt, if its film is polarised, if it holds a molecule of N₂, or if it partly crystallised. A cell of the glass fails for either of the last two reasons, and also counts as partly crystallised if neighbouring cations' bond-order vectors q₆ overlap by over 0.5 on average. One with a bond between two anions is also run in r²SCAN on 2×2×2 k-points, and fails unless it has a gap of at least 0.5 eV there. Any that fail several tests are counted under only one. The method's own check against measurements was made without these tests. A film counts as polarised if its ions' formal charges, such as −2 for O, add up to a dipole of over 15 e Å, or if its potential varies by over 1 eV with depth. That potential is r²SCAN's at the atoms, less the bulk glass's, averaged over each of six layers 3 Å deep, and without the part that the two surfaces share in the median of this design's films.", "check_against_measurements": {"summary": "This method failed its check, against 20 barriers for holes by photoemission on MoS₂ and WS₂ of one or more layers. A change of insulator was 1.31 eV off (root mean square), where 0.5 was allowed and predicting no change gives 1.28. The values were 1.0 eV off, and the worst, one each of TiO₂ and ZnO, 2.5 eV. Three changes of channel on silica were 0.95 eV off, against 0.57. Six conduction edges by internal photoemission were from 0.4 eV too low to 1.4 eV too high. These figures are from before hydrogen was tethered to the anions in the melt. The channel's gap, which the barrier for electrons subtracts, is unchecked, as are the density, the permittivity and the bonds.", "properties": {}}, "caveats": ["A stack has a gap if r²SCAN gives it over 0.3 eV at its one k-point. The others are averaged in, and the mean is unsound if they are the majority.", "By our own rule, a cell is partly crystallised if its cations' strongest Bragg peak is over half a perfect crystal's. Glassy ones have 0.15 to 0.4 of it, and some lie between.", "The hybrid's gaps of these glasses can miss those of real films by about 2 eV either way. Silica's is 9.9 eV against a measured 8.9 (Afanas'ev and Stesmans, 2000).", "The quick quench leaves defects in some films, such as molecules of water, or silicon with under four anions."], "caution": "Some of these results are doubtful; see the notes after them.", "against_photoemission": "This very pair wasn't compared. In the check's SiO₂ on monolayer WS₂, the barrier for holes is 0.97 eV above one group's measured value. In the check's SiO₂ on multilayer WS₂, the insulator's conduction edge over the channel's valence edge is 0.59 eV above one group's measured value, and the barrier for holes is 0.85 eV above one group's measured value. Nitrogen moves the valence edge, and this design may miss by another amount.", "this_stack": {"electron_barrier_ev": 1.669, "hole_barrier_ev": 2.941, "r2scan_gap_at_one_k_point_ev": 2.479}, "mean_of_all_stacks": {"electron_barrier_ev": 2.071, "hole_barrier_ev": 2.54, "percent_with_a_gap": 100.0}, "stacks_in_the_mean": "4 of 16", "partly_crystallised": false, "strongest_bragg_peak_of_the_cations": 0.219, "closest_pair_across_without_hydrogen": {"atoms": "S–O", "angstrom": 2.92}, "hydrogens_on_no_anion": 0, "oxygens_with_two_or_more_hydrogens": 0, "silicons_with_under_four_anions": 0, "quench_ps": 14.1, "structure_from_learned_potential": {"lattice_angstrom": [[10.97, 0.0, 0.0], [-5.485, 9.5, 0.0], [0.0, 0.0, 26.673]], "sites_fractional": [["W", 0.1763, 0.6763, 0.0528], ["S", 0.8431, 0.3422, 0.9937], ["S", 0.8423, 0.3428, 0.1102], ["W", 0.3428, 0.0094, 0.0522], ["S", 0.0103, 0.6755, 0.9936], ["S", 0.0082, 0.676, 0.1104], ["W", 0.1765, 0.1759, 0.0526], ["S", 0.8427, 0.8426, 0.9934], ["S", 0.8438, 0.8434, 0.1094], ["W", 0.3432, 0.5097, 0.0529], ["S", 0.0103, 0.1761, 0.9943], ["S", 0.0091, 0.1762, 0.1108], ["W", 0.5095, 0.843, 0.0522], ["S", 0.1778, 0.5108, 0.9951], ["S", 0.176, 0.5094, 0.1115], ["W", 0.5092, 0.3423, 0.0519], ["S", 0.1765, 0.0099, 0.9937], ["S", 0.1757, 0.0086, 0.1107], ["W", 0.6757, 0.6753, 0.0517], ["S", 0.342, 0.3434, 0.994], ["S", 0.3435, 0.3431, 0.111], ["W", 0.8424, 0.0098, 0.052], ["S", 0.5086, 0.6756, 0.9937], ["S", 0.5105, 0.6767, 0.1108], ["W", 0.6755, 0.1756, 0.052], ["S", 0.3419, 0.8418, 0.9939], ["S", 0.3428, 0.8432, 0.1109], ["W", 0.8418, 0.5088, 0.0516], ["S", 0.5089, 0.1754, 0.9933], ["S", 0.5094, 0.1764, 0.1107], ["W", 0.0101, 0.8427, 0.0518], ["S", 0.6754, 0.5088, 0.9929], ["S", 0.6759, 0.5092, 0.11], ["W", 0.0097, 0.3429, 0.0525], ["S", 0.676, 0.0093, 0.9935], ["S", 0.6762, 0.0096, 0.1107], ["Si", 0.0469, 0.1201, 0.3219], ["N", 0.8461, 0.0422, 0.5466], ["O", 0.7693, 0.8446, 0.476], ["Si", 0.9032, 0.7548, 0.8459], ["Mg", 0.4661, 0.706, 0.3087], ["O", 0.8704, 0.3972, 0.84], ["O", 0.3106, 0.7476, 0.6413], ["O", 0.87, 0.4047, 0.4324], ["O", 0.6087, 0.387, 0.8003], ["Mg", 0.7138, 0.4171, 0.8614], ["O", 0.6985, 0.6886, 0.2052], ["O", 0.7778, 0.4562, 0.7218], ["O", 0.8715, 0.7008, 0.28], ["Mg", 0.2959, 0.7679, 0.7162], ["N", 0.9412, 0.2344, 0.4735], ["Si", 0.3676, 0.2395, 0.4824], ["Mg", 0.702, 0.304, 0.5628], ["O", 0.0024, 0.8819, 0.7297], ["O", 0.6801, 0.7818, 0.294], ["Mg", 0.2348, 0.4369, 0.2818], ["Mg", 0.3042, 0.5314, 0.3933], ["Si", 0.6768, 0.0096, 0.5547], ["O", 0.3831, 0.0334, 0.573], ["O", 0.3657, 0.6632, 0.4545], ["Si", 0.9634, 0.3381, 0.6248], ["O", 0.745, 0.5091, 0.5418], ["O", 0.7788, 0.7856, 0.3822], ["N", 0.7156, 0.7207, 0.7215], ["O", 0.6023, 0.5131, 0.2793], ["O", 0.6384, 0.0131, 0.6128], ["O", 0.1242, 0.5106, 0.8189], ["Si", 0.9599, 0.2177, 0.5348], ["Mg", 0.9172, 0.6786, 0.5689], ["O", 0.7986, 0.6376, 0.6332], ["O", 0.6521, 0.1291, 0.5242], ["O", 0.3661, 0.61, 0.2473], ["Si", 0.5398, 0.049, 0.7244], ["O", 0.5696, 0.6502, 0.6356], ["Si", 0.8494, 0.8683, 0.7501], ["O", 0.6467, 0.146, 0.3712], ["O", 0.0371, 0.371, 0.9069], ["Si", 0.7163, 0.6712, 0.264], ["O", 0.5423, 0.2986, 0.6024], ["N", 0.5837, 0.865, 0.3675], ["O", 0.0614, 0.6638, 0.7196], ["O", 0.7032, 0.1616, 0.7061], ["N", 0.5461, 0.3299, 0.4759], ["Mg", 0.1222, 0.9123, 0.4838], ["Si", 0.0088, 0.3946, 0.4483], ["O", 0.1109, 0.2756, 0.5626], ["Mg", 0.9297, 0.5859, 0.6651], ["O", 0.8462, 0.3766, 0.6472], ["Si", 0.2312, 0.6823, 0.4694], ["O", 0.8547, 0.4421, 0.2902], ["O", 0.8767, 0.0269, 0.3373], ["Si", 0.3198, 0.3352, 0.7501], ["O", 0.8167, 0.8932, 0.6376], ["Mg", 0.4981, 0.665, 0.7141], ["O", 0.9623, 0.8542, 0.5417], ["O", 0.9479, 0.1999, 0.6499], ["N", 0.3522, 0.9277, 0.3601], ["Si", 0.7372, 0.7384, 0.6573], ["Mg", 0.4398, 0.9487, 0.6265], ["O", 0.4954, 0.2104, 0.8631], ["O", 0.9005, 0.3119, 0.567], ["Mg", 0.0981, 0.2035, 0.4317], ["O", 0.3858, 0.6492, 0.8503], ["O", 0.1772, 0.2633, 0.7149], ["O", 0.311, 0.0827, 0.4581], ["O", 0.3282, 0.6332, 0.7512], ["O", 0.5195, 0.8937, 0.7162], ["Si", 0.0788, 0.7988, 0.7519], ["O", 0.1626, 0.6936, 0.415], ["O", 0.0826, 0.0367, 0.2774], ["O", 0.1011, 0.5286, 0.4877], ["O", 0.0382, 0.0413, 0.4779], ["O", 0.9987, 0.717, 0.8041], ["Mg", 0.9698, 0.5211, 0.7799], ["O", 0.4405, 0.0621, 0.6823], ["Mg", 0.3202, 0.106, 0.3739], ["O", 0.0578, 0.6408, 0.5988], ["O", 0.7874, 0.6134, 0.8701], ["Si", 0.9948, 0.3594, 0.8478], ["O", 0.0783, 0.268, 0.3018], ["O", 0.2438, 0.9012, 0.7483], ["Mg", 0.2809, 0.0762, 0.7085], ["Si", 0.8973, 0.59, 0.3141], ["Mg", 0.4289, 0.0028, 0.5017], ["O", 0.8549, 0.0123, 0.7357], ["Si", 0.4848, 0.2236, 0.8], ["Si", 0.2257, 0.7537, 0.357], ["N", 0.4974, 0.2979, 0.3481], ["O", 0.2942, 0.4098, 0.7995], ["Mg", 0.7241, 0.1884, 0.4473], ["Mg", 0.6213, 0.4241, 0.4043], ["Si", 0.4638, 0.4017, 0.3118], ["O", 0.2481, 0.8165, 0.4996], ["Mg", 0.771, 0.0255, 0.6694], ["O", 0.5174, 0.5299, 0.5384], ["O", 0.3427, 0.3245, 0.2665], ["O", 0.1198, 0.4667, 0.6365], ["O", 0.2694, 0.1491, 0.6368], ["O", 0.3273, 0.2268, 0.5428], ["Si", 0.7353, 0.8792, 0.3466], ["O", 0.4081, 0.5011, 0.3391], ["Si", 0.5231, 0.9806, 0.3803], ["Mg", 0.6433, 0.5124, 0.7458], ["O", 0.8464, 0.8371, 0.8101], ["Mg", 0.6001, 0.4962, 0.6059], ["N", 0.347, 0.204, 0.7679], ["Mg", 0.1369, 0.2197, 0.6416], ["O", 0.1426, 0.1258, 0.3707], ["Mg", 0.9558, 0.6034, 0.4122], ["Mg", 0.6876, 0.3004, 0.3249], ["O", 0.8002, 0.5472, 0.3658], ["Si", 0.9069, 0.9489, 0.5145], ["O", 0.1135, 0.3946, 0.4061], ["O", 0.6757, 0.5899, 0.4522], ["Mg", 0.2827, 0.4202, 0.5284], ["Mg", 0.4951, 0.6897, 0.5737], ["O", 0.5349, 0.9872, 0.4434], ["O", 0.5625, 0.8563, 0.5318], ["O", 0.2926, 0.3278, 0.4625], ["O", 0.9467, 0.3602, 0.7364], ["Si", 0.8073, 0.3302, 0.7084], ["O", 0.0159, 0.8699, 0.885], ["O", 0.2907, 0.5941, 0.5641], ["O", 0.9846, 0.2261, 0.8224], ["O", 0.5307, 0.1097, 0.7788], ["Si", 0.2857, 0.5521, 0.8045], ["Si", 0.6181, 0.4887, 0.5039], ["Si", 0.3793, 0.172, 0.5921], ["Si", 0.1958, 0.62, 0.6062], ["Mg", 0.5635, 0.8249, 0.4567], ["O", 0.4552, 0.4637, 0.7205], ["Si", 0.8054, 0.7497, 0.4373], ["O", 0.2809, 0.6491, 0.3388], ["O", 0.9527, 0.7571, 0.4464], ["O", 0.0634, 0.6971, 0.3339], ["Mg", 0.9954, 0.2097, 0.7521], ["H", 0.7705, 0.7658, 0.186], ["H", 0.2795, 0.2237, 0.2656], ["H", 0.4053, 0.6124, 0.2149], ["H", 0.048, 0.9373, 0.2813], ["H", 0.0269, 0.8297, 0.9156], ["H", 0.4624, 0.6356, 0.8599], ["H", 0.0622, 0.3017, 0.9161], ["H", 0.4497, 0.1199, 0.8792]]}, "structure_after_r2scan": {"lattice_angstrom": [[10.97, 0.0, 0.0], [-5.485, 9.5, 0.0], [0.0, 0.0, 26.673]], "sites_fractional": [["W", 0.1876, 0.6848, 0.0546], ["S", 0.8534, 0.351, 0.9957], ["S", 0.854, 0.3518, 0.1133], ["W", 0.354, 0.0178, 0.0544], ["S", 0.021, 0.6842, 0.9953], ["S", 0.0201, 0.6846, 0.113], ["W", 0.1876, 0.1845, 0.0545], ["S", 0.8535, 0.8512, 0.9952], ["S", 0.855, 0.8524, 0.1119], ["W", 0.3538, 0.5181, 0.0545], ["S", 0.0213, 0.1847, 0.996], ["S", 0.0204, 0.1847, 0.1132], ["W", 0.5206, 0.8514, 0.0541], ["S", 0.1883, 0.5191, 0.996], ["S", 0.1873, 0.5182, 0.1136], ["W", 0.5204, 0.3511, 0.0543], ["S", 0.1883, 0.0187, 0.9954], ["S", 0.1872, 0.0175, 0.1132], ["W", 0.6868, 0.6838, 0.0539], ["S", 0.3536, 0.3514, 0.9956], ["S", 0.3541, 0.3513, 0.1134], ["W", 0.8537, 0.0185, 0.054], ["S", 0.52, 0.6842, 0.9952], ["S", 0.5206, 0.6849, 0.1128], ["W", 0.6873, 0.1847, 0.0545], ["S", 0.3537, 0.8512, 0.9954], ["S", 0.3544, 0.8514, 0.1133], ["W", 0.8533, 0.5176, 0.0541], ["S", 0.5208, 0.1844, 0.9956], ["S", 0.5205, 0.1847, 0.1133], ["W", 0.0214, 0.8515, 0.0539], ["S", 0.6865, 0.5168, 0.9951], ["S", 0.6869, 0.5173, 0.1128], ["W", 0.0209, 0.352, 0.0544], ["S", 0.6871, 0.0185, 0.9953], ["S", 0.6872, 0.0177, 0.1131], ["Si", 0.0469, 0.1192, 0.3221], ["N", 0.8421, 0.0381, 0.5455], ["O", 0.7673, 0.8422, 0.4743], ["Si", 0.8936, 0.7509, 0.8459], ["Mg", 0.4667, 0.7064, 0.3092], ["O", 0.8636, 0.3946, 0.8403], ["O", 0.3084, 0.7415, 0.6419], ["O", 0.8678, 0.4031, 0.4315], ["O", 0.6087, 0.3882, 0.798], ["Mg", 0.7067, 0.4149, 0.8608], ["O", 0.6989, 0.6916, 0.2052], ["O", 0.7716, 0.4546, 0.7189], ["O", 0.8715, 0.7023, 0.2795], ["Mg", 0.2901, 0.7672, 0.7169], ["N", 0.9402, 0.2338, 0.4737], ["Si", 0.3659, 0.2372, 0.4819], ["Mg", 0.7027, 0.2993, 0.5669], ["O", 0.9979, 0.8804, 0.7306], ["O", 0.6809, 0.7842, 0.2936], ["Mg", 0.2339, 0.4397, 0.2836], ["Mg", 0.3039, 0.5287, 0.394], ["Si", 0.6735, 0.0064, 0.5541], ["O", 0.38, 0.0313, 0.5722], ["O", 0.3644, 0.6634, 0.4538], ["Si", 0.9611, 0.3343, 0.6247], ["O", 0.7427, 0.5012, 0.5421], ["O", 0.7718, 0.7772, 0.3812], ["N", 0.7116, 0.7199, 0.7199], ["O", 0.6014, 0.5151, 0.2789], ["O", 0.6332, 0.0068, 0.6123], ["O", 0.1165, 0.5068, 0.8185], ["Si", 0.9578, 0.2134, 0.5347], ["Mg", 0.9167, 0.6726, 0.5676], ["O", 0.7988, 0.6377, 0.6322], ["O", 0.6502, 0.1279, 0.5247], ["O", 0.3683, 0.611, 0.2479], ["Si", 0.5348, 0.043, 0.7244], ["O", 0.5708, 0.6512, 0.6329], ["Si", 0.8432, 0.8655, 0.7499], ["O", 0.6465, 0.1469, 0.3698], ["O", 0.0314, 0.3674, 0.9071], ["Si", 0.7161, 0.6726, 0.2639], ["O", 0.5387, 0.2948, 0.604], ["N", 0.5839, 0.8652, 0.3676], ["O", 0.057, 0.6628, 0.7198], ["O", 0.6938, 0.1591, 0.7035], ["N", 0.5435, 0.3257, 0.4745], ["Mg", 0.121, 0.9106, 0.4826], ["Si", 0.0065, 0.3933, 0.4481], ["O", 0.107, 0.2673, 0.5636], ["Mg", 0.9277, 0.5845, 0.6645], ["O", 0.8414, 0.373, 0.6453], ["Si", 0.2294, 0.6815, 0.4685], ["O", 0.8521, 0.4422, 0.2858], ["O", 0.8779, 0.0246, 0.3391], ["Si", 0.3142, 0.3339, 0.7484], ["O", 0.8194, 0.8946, 0.6376], ["Mg", 0.4947, 0.6697, 0.7136], ["O", 0.9553, 0.8461, 0.5402], ["O", 0.9411, 0.195, 0.6502], ["N", 0.3525, 0.9263, 0.3587], ["Si", 0.7363, 0.7384, 0.6559], ["Mg", 0.4337, 0.9421, 0.6249], ["O", 0.4956, 0.2139, 0.8616], ["O", 0.9006, 0.3091, 0.5667], ["Mg", 0.0956, 0.2016, 0.4315], ["O", 0.3735, 0.6404, 0.8518], ["O", 0.1699, 0.2572, 0.714], ["O", 0.3087, 0.0798, 0.4582], ["O", 0.3236, 0.6334, 0.752], ["O", 0.5203, 0.8897, 0.7175], ["Si", 0.0723, 0.7958, 0.7532], ["O", 0.163, 0.6945, 0.4139], ["O", 0.0795, 0.0362, 0.2767], ["O", 0.0969, 0.5296, 0.4868], ["O", 0.0361, 0.039, 0.4779], ["O", 0.9862, 0.7096, 0.804], ["Mg", 0.9609, 0.5161, 0.7796], ["O", 0.4272, 0.0444, 0.6829], ["Mg", 0.3209, 0.1049, 0.3726], ["O", 0.0572, 0.6367, 0.5985], ["O", 0.78, 0.6112, 0.8718], ["Si", 0.9877, 0.3566, 0.8481], ["O", 0.0776, 0.2672, 0.3023], ["O", 0.2376, 0.8978, 0.7518], ["Mg", 0.2748, 0.0707, 0.7091], ["Si", 0.8971, 0.5884, 0.3118], ["Mg", 0.4274, 0.002, 0.501], ["O", 0.849, 0.0101, 0.736], ["Si", 0.484, 0.2248, 0.7984], ["Si", 0.2258, 0.7524, 0.3559], ["N", 0.4972, 0.2961, 0.3465], ["O", 0.2859, 0.4059, 0.798], ["Mg", 0.723, 0.1888, 0.4472], ["Mg", 0.6221, 0.4188, 0.4032], ["Si", 0.4637, 0.4021, 0.3117], ["O", 0.2467, 0.8152, 0.4992], ["Mg", 0.7651, 0.0205, 0.6694], ["O", 0.5181, 0.5261, 0.5374], ["O", 0.342, 0.328, 0.2664], ["O", 0.1167, 0.4624, 0.6373], ["O", 0.2638, 0.142, 0.6365], ["O", 0.3278, 0.2279, 0.5429], ["Si", 0.7347, 0.8778, 0.3469], ["O", 0.4094, 0.5013, 0.3399], ["Si", 0.5232, 0.9818, 0.3793], ["Mg", 0.6359, 0.5098, 0.7428], ["O", 0.8348, 0.8304, 0.8097], ["Mg", 0.6009, 0.4947, 0.6053], ["N", 0.3471, 0.2061, 0.7659], ["Mg", 0.1249, 0.2045, 0.6415], ["O", 0.1432, 0.1246, 0.3705], ["Mg", 0.9558, 0.6016, 0.4101], ["Mg", 0.6869, 0.3002, 0.3225], ["O", 0.8001, 0.5427, 0.3636], ["Si", 0.9033, 0.9449, 0.5138], ["O", 0.1121, 0.3944, 0.406], ["O", 0.6803, 0.5861, 0.4523], ["Mg", 0.2819, 0.4093, 0.5306], ["Mg", 0.4934, 0.6856, 0.571], ["O", 0.5344, 0.9891, 0.4425], ["O", 0.559, 0.8542, 0.5303], ["O", 0.2893, 0.3247, 0.4628], ["O", 0.9379, 0.3564, 0.7354], ["Si", 0.7996, 0.327, 0.7065], ["O", 0.0099, 0.8717, 0.8826], ["O", 0.2876, 0.5865, 0.5643], ["O", 0.9762, 0.2229, 0.8224], ["O", 0.5275, 0.108, 0.7781], ["Si", 0.2782, 0.5483, 0.8044], ["Si", 0.6183, 0.4832, 0.5033], ["Si", 0.3762, 0.1691, 0.5922], ["Si", 0.194, 0.6142, 0.6065], ["Mg", 0.5619, 0.8254, 0.4551], ["O", 0.4477, 0.4649, 0.7188], ["Si", 0.8047, 0.7466, 0.4364], ["O", 0.28, 0.6461, 0.3385], ["O", 0.9543, 0.7579, 0.4436], ["O", 0.0633, 0.6932, 0.3321], ["Mg", 0.9901, 0.2077, 0.7521], ["H", 0.7704, 0.7735, 0.1878], ["H", 0.281, 0.2271, 0.2642], ["H", 0.4107, 0.6108, 0.2164], ["H", 0.0441, 0.9364, 0.2798], ["H", 0.0331, 0.8368, 0.912], ["H", 0.4635, 0.6478, 0.8573], ["H", 0.0585, 0.2982, 0.9144], ["H", 0.4532, 0.1235, 0.8778]]}, "definitions": "The barrier for holes is the channel's valence edge less the insulator's, and that for electrons is the insulator's conduction edge less the channel's. By our own rule, the glass's valence edge passes over one filled level for every 20 anions, which in oxides usually puts it 0.2 to 0.7 eV under the highest, and with nitrogen can put it further. Its conduction edge passes over up to as many empty levels that are spread over fewer than ten atoms.", "notes_on_the_results": {"caveats": ["The barriers rest on the dipoles of the film's faces, which the potential and the assumed amount of hydrogen set, and the standard errors leave that out. The potential feels no long-range field, and nothing keeps a film unpolarised. So a stack's barriers are for the film's middle, between faces whose own can differ by up to 1 eV in the stacks that count. An insulator that is grown on a sheet may meet it quite differently, and its screening of the sheet's gap isn't included."]}, "run_times": ["r²SCAN and HSE06 on the channel in our DFT code, 2 runs (3 to 12 atoms): 22 to 28 s each on 16 vCPUs (AMD EPYC, Intel Xeon).", "melt, quench and vibrations of the glass with PET-MAD, 6 runs (126 atoms): 2,773 to 2,915 s each on 4 vCPUs (AMD EPYC).", "r²SCAN relaxation of the glass in our DFT code, 6 runs (126 atoms): 111 to 414 s each on 16 vCPUs (AMD EPYC).", "levels of the glass in our DFT code, once with HSE06 and twice with dielectric-dependent PBE0, 6 runs (126 atoms): 285 to 457 s each on 16 vCPUs (AMD EPYC).", "melt and quench of the film with PET-MAD, 16 runs (148 atoms): 2,473 to 2,885 s each on 4 vCPUs (AMD EPYC).", "relaxation of the sheet on the film with PET-MAD and D3, 16 runs (184 atoms): 605 to 832 s each on 4 vCPUs (AMD EPYC).", "r²SCAN+rVV10 relaxation of the stack in our DFT code, 16 runs (184 atoms): 73 to 186 s each on 16 vCPUs (AMD EPYC, Intel Xeon)."]}